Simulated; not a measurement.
{"film": "amorphous In₂O₃", "defect": "one added H", "method": "Plane-wave PAW DFT in VASP 6.6.1, with the potentials In_d, Ga_d_GW, Zn, O and H, at 450 eV, in a periodic amorphous cell of about 72 metal atoms, made self-consistent at the one k-point (¼, ¼, ¼). Each run begins with a rough one in PBEsol, which in a charged cell gives a BRMIX warning, as it starts from neutral atoms. Every run is a single point at a structure that r²SCAN relaxed in our DFT code, in a cell that a learned potential had quenched. A defect's structure is a minimum from a search about one site. It needn't be the lowest there, nor its charge the stable one. The cell has one defect for about 100 O, and a uniform background cancels any charge. Its O are matched to the perfect film's by the least movement, which also names any vacant site, and a distance from the defect is from the nearest of that site and its H. r²SCAN and LAK are meta-GGAs, and HSE06 is a screened hybrid. A shift is a core electron's binding energy, as XPS sees it, less its element's mean in the perfect cell. An initial-state shift has no hole, and is that of the depth of r²SCAN's 1s level, for the metals too. A shift with the hole comes from the cost in total energy of taking an electron from one atom's O 1s, In 3d, Ga 2p or Zn 2p shell and out of the cell, while the valence electrons relax, without spin, and the atoms and the other core electrons are held. That cost less the 1s level's depth is set against its mean over eight O, or two atoms of that metal, drawn at random from the perfect cell, and the difference is added to the initial-state shift. A defect's cell is aligned with the perfect one on the levels of the half of the atoms that lie furthest from the defect. The atoms described are any hydroxyl's O, the nearest metal to any H on metal and, where electrons are trapped, the nearby metal or pair of metals whose spheres gain most s electrons in r²SCAN. Beside an H, those must also match the metals that hold the electrons in our DFT code. If that leaves no O or no metal, the most changed one is added, which is that within 4 Å whose 1s level the defect moves most, up or down. In, Ga and Zn count as bonded to O within 2.65, 2.35 and 2.5 Å, and to H within 2.45, 2.2 and 2.25, and H to O within 1.3.", "film's_making": "The film is modelled by 7 cubic, periodic and stoichiometric cells of 180 atoms, with no surface and no hydrogen of their own. A learned potential cooled each from a melt, at 30 K/ps from 1,900 to 700 K, at no pressure. Most compositions were cooled more slowly, but those like this one then tend to crystallise. 5 more of this film's cells were dropped for beginning to crystallise. r²SCAN relaxed the cells to zero pressure, though a cube keeps a shear stress of about 1 GPa, and aged them: it put a vacancy (neutral, and +2) or a proton at each O, or a hydride beside each metal atom, relaxed, undid that and relaxed again, and kept any form that was over 0.04 eV lower with no O–O or metal–metal bond. A wider search can still find lower ones. A sputtered or ALD film isn't made so, and its structure may differ.", "known_errors": "An initial-state shift can have the wrong sign beside a defect: in our first 450 or so defects, r²SCAN's hole added 0.4 to 1.0 eV at a hydroxyl, and took 0.3 to 1.0 eV from a metal with trapped electrons, 0.2 ± 0.1 from a hydride's metal and 0.1 ± 0.2 from an O beside a vacancy. Beside a charged defect that was alone, with no free carriers, the shifts would be roughly 0.2 eV higher for each positive charge and lower for each negative one, which can be 100% of them, and that isn't added. The few drawn atoms leave the zero of the shifts with a hole unsure by about 0.04 eV, or 8% of a shift of 0.5 eV. In five defects' cells, a cutoff of 600 eV or four k-points moved r²SCAN's shifts by at most 0.01 eV, or 2% of their mean size. Between gases, such shifts were within about 5% of those of PySCF with all electrons, though each metal had only two or three gases. No larger cell was tried, and no second code has repeated a film.", "lab_check": "Against hydroxyls' measured O 1s shifts in eight crystalline hydroxides and oxyhydroxides, r²SCAN's were 14% (0.16 eV) off on average, mostly too small, which passes our bar of 25%. LAK's and HSE06's were 12% off. In amorphous InGaZnO₄, ZnGa₂O₄ and ZnAl₂O₄, seven separations of O 1s from a metal's line, less the same in that metal's own oxide, were 92% (0.23 eV) off in r²SCAN, which misses that bar, though the sources themselves scatter by 0.1 to 0.3 eV. The shifts of metal–metal bonds in GaSe and InSe had the right sign and were 33% too small, but are too few for a test. No shift at a vacancy or a hydride was checked.", "series": "XPS shifts: added H atoms in amorphous In₂O₃", "cell": {"name": "cell 4, site 116", "atoms_with_no_defect": "In72 O108", "side_Å": 13.44, "film's_density_g/cm³": 6.77}, "charge": "+1", "hydrogen_is": "a hydroxyl", "atoms_within_4_Å_of_the_defect_or_described_below,_by_their_numbers_in_this_cell,_xyz_in_Å": "H 180: 0.00 0.00 0.00; O 133: -0.70 -0.49 -0.46; O 114: 1.47 1.79 0.25; O 172: 2.07 -1.40 -0.40; O 77: 0.85 -0.31 2.50; In 14: 0.52 -2.01 -1.75; In 41: 2.41 0.16 1.26; In 39: -1.87 -1.88 0.70; O 93: -1.77 1.46 1.50; In 12: -2.52 0.87 -0.97; In 56: -0.27 2.78 0.77; O 72: -1.33 2.51 -1.05; O 158: -0.40 -0.75 -3.20; In 49: -0.77 0.68 3.21; O 100: -0.54 -3.34 -0.37; O 97: -3.37 -0.89 -0.34; O 116: -1.57 -1.48 2.76; O 106: 1.49 1.81 -2.88; In 4: 2.83 2.38 -1.22; In 38: -0.36 2.71 -2.80; In 51: 0.44 -2.25 3.27", "atoms": [{"line": "O 1s of atom 133", "is": "a hydroxyl's O", "neighbours_(and_how_many_O_each_metal_has)": "In at 2.16 Å (5 O), In at 2.33 Å (5 O), In at 2.34 Å (6 O); H at 0.967 Å", "from_the_defect_Å": 0.97, "in_the_perfect_film": "In at 2.06 Å (5 O), In at 2.15 Å (6 O), In at 2.17 Å (5 O)", "moved_from_there_Å": 0.06, "initial-state_shift_in_r²SCAN_eV": 0.7, "of_which_the_change_from_the_perfect_film_eV": 1.63, "shift_with_the_hole_eV": {"r²SCAN": 1.49, "LAK": 1.65, "HSE06": 1.49}}, {"line": "In 3d of atom 39", "is": "the most changed metal within 4 Å", "neighbours": "O at 2.08, 2.11, 2.14, 2.16 and 2.24 Å; nearest metal In at 3.27 Å", "from_the_defect_Å": 2.74, "in_the_perfect_film": "O at 2.06, 2.11, 2.15, 2.15 and 2.31 Å; nearest metal In at 3.11 Å", "moved_from_there_Å": 0.04, "initial-state_shift_in_r²SCAN_eV": 0.34, "of_which_the_change_from_the_perfect_film_eV": 0.38, "shift_with_the_hole_eV": {"r²SCAN": 0.34, "LAK": 0.34, "HSE06": 0.36}}], "other_atoms_within_4_Å": {"columns": "the atom (and its neighbours), its distance from the defect in Å, its initial-state shift in r²SCAN, and the change in that from the perfect film, in eV", "rows": ["O 114 (In3) 2.33 0.06 0.12", "O 172 (In4) 2.53 -0.22 0.07", "O 77 (In3) 2.65 -0.32 0.08", "In 14 (6 O) 2.72 0.15 0.26", "In 41 (6 O) 2.72 -0.61 0.00", "O 93 (In3) 2.75 0.03 0.06", "In 12 (5 O) 2.84 -0.15 0.26", "In 56 (5 O) 2.90 0.10 0.08", "O 72 (In3) 3.03 0.10 0.07", "O 158 (In3) 3.31 -0.32 0.10", "In 49 (6 O) 3.37 0.05 0.08", "O 100 (In4) 3.40 0.20 0.25", "O 97 (In3) 3.50 -0.41 0.31", "O 116 (In4) 3.50 0.47 0.06", "O 106 (In3) 3.71 0.02 0.01", "In 4 (5 O) 3.89 0.12 0.07", "In 38 (4 O) 3.92 -0.24 0.01", "In 51 (5 O) 3.99 -0.19 0.02"]}, "initial-state_shifts_in_r²SCAN_of_the_cell's_107_O_other_than_a_hydroxyl's": {"mean_change_from_the_perfect_film_of_the_10_within_4_Å_eV": 0.11, "greatest_eV": {"here": 0.6, "at_the_same_sites_in_the_perfect_film": 0.6}, "number_over_+0.8_eV": {"here": 0, "at_the_same_sites_in_the_perfect_film": 0}}, "rough_addition_to_the_shifts_beside_the_defect_if_it_were_alone,_with_no_background_or_free_carriers,_as_a_point_charge_in_the_film's_calculated_static_permittivity_eV": 0.16, "mean_seconds_for_one_hole_on_16_vCPUs,_with_the_last_two_starting_from_r²SCAN's_orbitals": {"the start in PBEsol": 222, "r²SCAN": 320, "LAK": 494, "HSE06": 2022}, "run_times": ["r²SCAN ground state, with core levels and field gradients, in VASP, 2 runs (180 to 181 atoms): 574 to 721 s each on 16 vCPUs (AMD EPYC).", "single points with a core hole in r²SCAN, then LAK, then HSE06, in VASP, 2 runs (181 atoms): 2,895 to 3,227 s each on 16 vCPUs (AMD EPYC, Intel Xeon).", "LAK ground state, with core levels and field gradients, in VASP (181 atoms): 839 s on 16 vCPUs (AMD EPYC).", "HSE06 ground state, with core levels and field gradients, in VASP (181 atoms): 2,806 s on 16 vCPUs (AMD EPYC)."]}